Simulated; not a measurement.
{"formula": "La2FePt3Ge4", "space_group": "P-4m2", "property": "magnetic moments under pressure", "method": {"name": "r²SCAN, from cells of slightly less and more volume with the shape and atoms relaxed, at 0 K", "program": "dft", "known_error": "In our tests of r²SCAN on three strongly magnetic metals, the net moment's fall with pressure was within 12% of the measured one in two of them, but three times too small in YFe₂, and in 29 crystals whose d ln m/d ln V was 1 or more, another meta-GGA found no magnetic order in half, and typically differed by a factor of two in the rest."}, "notes": ["The values leave out spin–orbit coupling.", "The remaining notes are on the crystal's structure and ground state.", "r²SCAN puts the magnetic metals Cr, Fe and Co too low in energy beside many of their compounds, so one that has been made can seem unstable, most of all where that element is among its competing phases.", "r²SCAN can give a metal moments that are too large, or that the real one lacks, and can choose the wrong order."], "values": {"log_moment_slope_with_log_volume": 0.66, "hydrostatic_bulk_modulus_GPa": 127}, "structure": {"cell": {"a": 4.346, "c": 10.192}, "sites": [["La", "2g", 0, 0.5, 0.2519], ["Fe", "1a", 0, 0, 0], ["Pt", "1b", 0.5, 0.5, 0], ["Pt", "2g", 0, 0.5, 0.6241], ["Ge", "1c", 0.5, 0.5, 0.5], ["Ge", "1d", 0, 0, 0.5], ["Ge", "2g", 0, 0.5, 0.8724]], "relaxed_in": "r²SCAN", "starting_structure": "a calculated one from the Alexandria database"}, "ground_state": {"method": "r²SCAN", "program": "dft", "energy_above_hull_meV_per_atom": 28, "magnetic_order": "antiferromagnetic"}, "notes_on_the_results": {"notes": ["With 2% less and more volume (steps of 0.02 in ln V), and the shape and atoms relaxed, in the same magnetic order, the pressure changes by +2.65 and −2.41 GPa, which is a bulk modulus of 127 GPa. Each 1% of volume changes a by 0.34% and c by 0.32%.", "The integral of the spin density's size, which is 0.35 μB per atom, changes by −1.37% when squeezed and by +1.26% when stretched, so d ln m/d ln V is 0.66."]}, "run_times": {"this_property": ["r²SCAN relaxation in a fixed cell, 5 runs (20 atoms, 256 k-points, spin-polarised): from 65 s (2 steps) to 3.5 min (4 steps) on 16 vCPUs, summing to 10 min."]}}